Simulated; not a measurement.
{"formula": "Sr2AuP", "space_group": "P2_1/m", "property": "relaxed structure and formation energy", "method": {"name": "r²SCAN+rVV10", "program": "our DFT code", "known_error": "On compounds with a large volume per atom in our tests, it missed measured formation enthalpies by 0.06 eV per atom and volumes by 1.7% on average. Its competing phases and elements may have used any of our builds. Put on one zero, their energies agreed within 0.13 meV per atom in nine of ten, but about one magnetic run in fifty ended in another state."}, "notes": ["A learned potential took the relaxation's first steps, and DFT finished it. No distortion of lower symmetry was looked for, except any that an order of spins or orbitals brings, so the crystal may be unstable against one.", "The values with spin–orbit coupling rest on a further run, with no atom moved. All the others leave it out. In our tests on six compounds, our DFT code and VASP differed by 0.01 eV per atom on average in the coupling's effect on the formation energy.", "The hull is built from a list of measured and predicted phases of these elements, in the same method. Most of those were relaxed by a learned potential and then loosely by DFT, which in a few left the potential's cell as it was.", "In our tests the cohesive energies of 22 transition metals missed by 0.4 eV per atom on average, and a compound carries its elements' errors in proportion.", "A label such as Sr1 counts that element's sites, in the structure's order.", "The formation energy is relative to fcc Sr (ferromagnetic in r²SCAN+rVV10, unlike the real metal; the moments lower that metal by about 8 meV per Sr atom), fcc Au and black P (measured enthalpies usually start from red P or else from white P, which lies higher)."], "caution": "Some of these results are doubtful; see the notes after them.", "values": {"formation_energy_eV_per_atom": -1.058, "energy_above_hull_meV_per_atom": 37, "cohesive_energy_eV_per_atom": 3.87, "band_gap_eV": 0.99, "gap_is_direct": true, "least_direct_gap_eV": 0.99, "density_g_per_cm3": 6.1, "volume_Å3_per_atom": 27.45, "magnetic_order": "none", "formation_energy_with_spin_orbit_eV_per_atom": -1.045, "band_gap_with_spin_orbit_eV": 0.96, "least_direct_gap_with_spin_orbit_eV": 0.96, "dimensions_of_bonding": 3, "is_polar": false, "nearest_neighbours_Å": {"Au–P": 3.11, "Sr–P": 3.13}, "neighbours": {"Sr1": "4 P (2 at 3.13, 1 at 3.18 and 1 at 3.31 Å) and 3 Au (2 at 3.15 and 1 at 3.31 Å) [SrP₄, with angles of 96, 100, 105 and 142°]", "Sr2": "3 P (2 at 3.13 and 1 at 3.25 Å) and 4 Au (2 at 3.15, 1 at 3.20 and 1 at 3.28 Å)", "Au": "2 P at 3.11 Å and 7 Sr at 3.15 to 3.31 Å", "P": "2 Au at 3.11 Å and 7 Sr at 3.13 to 3.31 Å"}, "shortest_distances_of_other_pairs_Å": {"Sr–Sr": 3.8}, "lowest_mixture_of_other_formulas": [{"formula": "Sr8AuP5", "space_group": "I-4", "share_of_atoms": 0.7, "formation_energy_eV_per_atom": -1.241, "structure_is_from": "Alexandria"}, {"formula": "SrAu2", "space_group": "Imma", "share_of_atoms": 0.3, "formation_energy_eV_per_atom": -0.754, "structure_is_from": "the Materials Project"}], "energy_above_that_mixture_meV_per_atom": 37}, "structure": {"cell": {"a": 6.126, "b": 4.659, "c": 8.18, "beta": 109.82}, "sites": [["Sr", "2e", 0.2263, 0.25, 0.4338], ["Sr", "2e", 0.2398, 0.25, 0.9323], ["Au", "2e", 0.6841, 0.25, 0.7945], ["P", "2e", 0.6745, 0.25, 0.295]], "relaxed_in": "r²SCAN+rVV10", "before_relaxation": {"source": "a calculated one from the Alexandria database", "space_group": "P2_1/m", "cell": {"a": 6.195, "b": 4.73, "c": 8.243, "beta": 109.92}, "sites": [["Sr", "2e", 0.2271, 0.25, 0.4364], ["Sr", "2e", 0.2422, 0.25, 0.9307], ["Au", "2e", 0.6883, 0.25, 0.7952], ["P", "2e", 0.6771, 0.25, 0.2951]]}}, "notes_on_the_results": {"notes": ["Through its 4 P, Sr1 shares edges with 5 Sr, and corners with 14 Sr (Sr–P–Sr 78 to 160°). Through its 3 P, Sr2 shares edges with 3 Sr, and corners with 12 Sr (Sr–P–Sr 78 to 160°). That count leaves out Au.", "An estimate puts this formula's other structure higher. It rests on a stored DFT result in our DFT code's r²SCAN, shifted by a fit to the scale of our DFT code's r²SCAN+rVV10. Only the shift depends on a structure that a learned potential relaxed. The nearest is in space group Fm-3m, and is estimated to lie about 25 meV per atom higher.", "The relaxed crystal is itself among the listed phases, one from Alexandria.", "No moments survive from a start with parallel spins.", "The band gap is direct, at a point near k = (0.16, 0, −0.56). Here k is in the reciprocal axes of the conventional cell.", "At its size, the gap in r²SCAN+rVV10 is typically 20 to 40% too narrow, by our tests, and can be under half the real one."]}, "run_times": {"relaxation_and_ground_state": ["The learned potential PET-MAD, first guess at the structure, which DFT may not use (8 atoms): 13 s on 4 vCPUs (AMD EPYC).", "Our DFT code, r²SCAN+rVV10 single point, 3 runs (8 atoms): from 7 s (36 k-points) to 17 s (200 k-points) on 4 vCPUs (AMD EPYC), summing to 35 s.", "Our DFT code, r²SCAN+rVV10 relaxation (8 atoms, 40 k-points, 6 steps): 16 s on 4 vCPUs (AMD EPYC).", "Our DFT code, r²SCAN+rVV10 single point with band energies (8 atoms, 40 k-points, bands at 108 k-points): 9 s on 16 vCPUs (AMD EPYC).", "Our DFT code, r²SCAN+rVV10 single point with band energies, 3 runs (8 atoms, 40 k-points): from 8 s (bands at 10 k-points) to 14 s (bands at 57 k-points) on 4 vCPUs (AMD EPYC), summing to 35 s.", "Our DFT code, r²SCAN+rVV10+SOC single point with band energies (8 atoms, 36 k-points, bands at 16 k-points): 8 s on 16 vCPUs (AMD EPYC).", "Together these used 11 vCPU-minutes."]}}